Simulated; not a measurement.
{"formula": "CePt", "space_group": "Cmcm", "property": "surface energy and work function", "of": {"face": "(1 1 0)", "termination": "Pt, with Ce at 1.00 Å beneath it as cut"}, "method": {"name": "r²SCAN on a slab", "program": "dft"}, "notes": ["The cut breaks 22.9 Ce–Pt (2.99 to 3.22 Å), 15.3 Ce–Ce (3.89 to 3.90 Å) and 7.6 Pt–Pt (3.03 Å) bonds per nm², for the two new faces together.", "The slab is bare and stoichiometric. A learned potential (PET-OMat) chose its cut and starting positions, from which r²SCAN relaxed it.", "The values leave out spin–orbit coupling.", "The remaining notes are on the crystal's structure and ground state.", "r²SCAN leaves the 4f electron of trivalent Ce at the Fermi level, which can make an insulator a metal. A partly filled 4f shell has several states in r²SCAN, and a calculation can end in one that is up to 0.1 eV per atom above the lowest.", "r²SCAN can give a metal moments that are too large, or that the real one lacks, and can choose the wrong order."], "caution": "Some of these results are doubtful; see the notes after them.", "structure": {"cell": {"a": 3.899, "b": 11.183, "c": 4.423}, "sites": [["Ce", "4c", 0, 0.1367, 0.25], ["Pt", "4c", 0, 0.4077, 0.25]], "relaxed_in": "r²SCAN", "starting_structure": "a measured one from the Crystallography Open Database", "slab": {"atoms": 12, "thickness_A": 11.0, "surface_cell": {"a": 4.42, "b": 5.92, "gamma": 90.0}}}, "values": {"surface_energy_J_per_m2": null, "work_function_eV": null}, "ground_state": {"method": "r²SCAN", "program": "dft", "energy_above_hull_meV_per_atom": 0, "magnetic_order": "ferromagnetic", "kind_of_order_is_decided_in_this_method": false}, "notes_on_the_results": {"notes": ["Those differ slightly, which adds to the error of any difference between the runs, and can by itself fail a check.", "The slab, or the cell that it's set against, may not have kept the crystal's state of spins and orbitals. So its figures are unreliable, and none is given as a value.", "The remaining notes are on the crystal's structure and ground state.", "Learned potentials relaxed some other structures of this formula and put them higher, and DFT didn't calculate them, so one may still be lower.", "The magnetic order is undecided, since the lowest states are too close to rank with confidence.", "Spin–orbit coupling takes the ground state's density of states at the Fermi level from 1.84 to 2.60 per eV per atom. So large a change may come from a sharp peak, and is then unreliable."], "on_the_method": {"known_error": "None applies, since it gives no value."}}, "run_times": {"this_property": ["The learned potential PET-OMat, first guess at the structure, which DFT may not use (4 atoms): 7 s on 4 vCPUs (AMD EPYC).", "The learned potential PET-OMat, screening and relaxations of candidate slabs, 3 runs (at most 96 atoms): from 19 s (1 face) to 92 s (13 faces) on 16 vCPUs (AMD EPYC), summing to 2.2 min.", "r²SCAN relaxation in a fixed cell, 4 runs (12 atoms, spin-polarised, cell with vacuum): from 5.5 min (100 k-points, 5 steps) to 54 min (63 k-points, 8 steps) on 16 vCPUs, summing to 79 min.", "r²SCAN relaxation in a fixed cell (24 atoms, 35 k-points, spin-polarised, cell with vacuum, 6 steps): 3.4 h on 32 vCPUs (Intel Xeon).", "r²SCAN single point, 4 runs (12 atoms, spin-polarised, cell with vacuum): from 6.8 min (182 k-points) to 41 min (196 k-points) on 16 vCPUs (Intel Xeon), summing to 94 min.", "r²SCAN single point (24 atoms, 70 k-points, spin-polarised, cell with vacuum): 4.0 h on 32 vCPUs (Intel Xeon).", "r²SCAN single point, 4 runs (spin-polarised): from 33 s (4 atoms, 2,340 k-points) to 64 s (8 atoms, 1,050 k-points) on 16 vCPUs (Intel Xeon), summing to 2.9 min.", "r²SCAN relaxation in a fixed cell, with its SCF unconverged, 2 runs (spin-polarised, cell with vacuum): 6.2 min (12 atoms, 63 k-points) and 41 min (24 atoms, 35 k-points) on 16 vCPUs (Intel Xeon).", "r²SCAN single point, with its SCF unconverged (24 atoms, 70 k-points, spin-polarised, cell with vacuum): 67 min on 16 vCPUs (Intel Xeon).", "Together these used 314 vCPU-hours.", "These runs were for 5 cuts of its faces together."]}}